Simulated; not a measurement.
{"material": "amorphous La₀.₈Sc₀.₂O₁.₅ on 4H-SiC", "family": "amorphous insulators on GaN and silicon carbide", "design": {"channel": "4H-SiC", "host": "La", "guest": "Sc", "share": 0.2, "nitrogen": 0}, "what": "one cell of amorphous La₀.₈Sc₀.₂O₁.₅", "formula": "La32Sc8O60", "method": "Quenched from the melt with the learned potential PET-MAD, which also gave the vibrations, and relaxed with its cell in r²SCAN (our DFT code). The gap with vibrations is from one snapshot, so its difference from the gap at rest is noisy. A gap is at Γ. It passes over one filled level for every 20 anions, and up to as many empty ones that are spread over fewer than ten atoms. The optical permittivity is from r²SCAN in VASP.", "check_against_measurements": {"summary": "Barriers for holes were compared with 18 photoemission values from three groups, mostly of simple oxides on GaN. A change of insulator within one group's values was 0.63 eV off, against 1.03 eV for predicting no change, but among the metal oxides alone it was hardly better than predicting no change. Barriers for electrons failed the same check (1.6 eV off, no better than no change), and oxynitrides, the interface's own dipole and the other properties are unchecked.", "properties": {"barrier for holes": {"bar": "missed, with an error in a change of 0.63 eV, where 0.5 was allowed and predicting no change gives 1.03", "least_change_taken_as_resolved": "0.65 eV"}}, "failed": {"barrier for electrons": "an error in a change of 1.63 eV, against a bar of 0.50 and 1.60 for predicting no change"}}, "caveats": ["The hybrid's gaps of these glasses can miss those of real films by about 2 eV either way. Silica's is 9.9 eV against a measured 8.9 (Afanas'ev and Stesmans, 2000), and MgO's barriers on GaN are 2.3 eV for holes and 0.1 for electrons, against a measured 1.2 and 2.8 (Supardan and colleagues, 2019)."], "caution": "Some of these results are doubtful; see the notes after them.", "quench_ps": 13.8, "partly_crystallised": false, "density_g_cm3": 5.534, "optical_permittivity_zz": 4.075, "gap_ev": {"r2scan": 3.834, "hse06": 4.831, "dielectric_dependent_pbe0": 5.527, "dielectric_dependent_pbe0_with_vibrations": 5.3}, "cations": {"La": {"anions_around": 6.25, "median_bond_angstrom": 2.468}, "Sc": {"anions_around": 5.0, "median_bond_angstrom": 2.066}}, "largest_force_left_ev_angstrom": 0.029, "structure_from_learned_potential": {"lattice_angstrom": [[12.017, 0.0, 0.0], [0.0, 12.017, 0.0], [0.0, 0.0, 12.017]], "sites_fractional": [["O", 0.8602, 0.5625, 0.013], ["La", 0.7842, 0.6396, 0.1768], ["La", 0.82, 0.8717, 0.8571], ["La", 0.9284, 0.0437, 0.342], ["O", 0.0909, 0.2004, 0.0103], ["O", 0.3555, 0.4866, 0.4455], ["O", 0.5516, 0.7502, 0.5414], ["La", 0.6989, 0.2287, 0.2355], ["La", 0.7312, 0.6806, 0.5145], ["Sc", 0.3995, 0.9876, 0.863], ["O", 0.3699, 0.6291, 0.8845], ["O", 0.9885, 0.7802, 0.7236], ["La", 0.9091, 0.9446, 0.6246], ["La", 0.6586, 0.9406, 0.1357], ["O", 0.5061, 0.3959, 0.6501], ["O", 0.3498, 0.899, 0.4265], ["O", 0.7485, 0.0211, 0.7358], ["O", 0.0392, 0.0193, 0.1736], ["La", 0.1662, 0.1714, 0.1983], ["O", 0.3339, 0.5923, 0.6589], ["La", 0.2251, 0.3282, 0.9426], ["La", 0.131, 0.1609, 0.5586], ["O", 0.136, 0.6995, 0.909], ["O", 0.5526, 0.0576, 0.5442], ["O", 0.9891, 0.9464, 0.943], ["Sc", 0.2435, 0.6357, 0.0193], ["O", 0.3904, 0.3716, 0.8499], ["Sc", 0.7197, 0.5733, 0.9203], ["O", 0.1104, 0.3621, 0.2198], ["La", 0.9104, 0.1116, 0.0475], ["O", 0.7541, 0.8059, 0.6689], ["O", 0.5066, 0.0841, 0.7822], ["La", 0.4925, 0.4168, 0.035], ["O", 0.0731, 0.5615, 0.6721], ["O", 0.1346, 0.6129, 0.1468], ["O", 0.1894, 0.7528, 0.5419], ["O", 0.9161, 0.7766, 0.1822], ["La", 0.9859, 0.5993, 0.8414], ["O", 0.5507, 0.7773, 0.166], ["O", 0.9975, 0.1135, 0.7023], ["O", 0.0394, 0.3296, 0.5625], ["Sc", 0.6748, 0.4351, 0.7023], ["La", 0.5862, 0.9075, 0.6588], ["O", 0.5836, 0.2504, 0.4044], ["Sc", 0.4318, 0.5112, 0.7703], ["O", 0.1196, 0.5112, 0.4097], ["La", 0.975, 0.3561, 0.3722], ["O", 0.2521, 0.945, 0.7828], ["O", 0.3219, 0.281, 0.1223], ["La", 0.3615, 0.8552, 0.2216], ["O", 0.8265, 0.2197, 0.3917], ["O", 0.614, 0.5701, 0.0695], ["La", 0.1286, 0.0709, 0.8505], ["O", 0.8094, 0.5049, 0.7881], ["O", 0.3049, 0.7867, 0.0541], ["O", 0.3807, 0.6663, 0.2901], ["O", 0.7466, 0.0066, 0.9749], ["O", 0.3208, 0.0527, 0.2336], ["O", 0.926, 0.7162, 0.4717], ["La", 0.4383, 0.0971, 0.4021], ["O", 0.6947, 0.4976, 0.5533], ["O", 0.8768, 0.2785, 0.1646], ["O", 0.7054, 0.7402, 0.9329], ["O", 0.4823, 0.4523, 0.233], ["O", 0.322, 0.2044, 0.5242], ["La", 0.5032, 0.7502, 0.9649], ["La", 0.5386, 0.4304, 0.444], ["La", 0.9769, 0.4149, 0.0864], ["La", 0.9409, 0.3088, 0.7553], ["O", 0.0516, 0.4245, 0.8936], ["La", 0.2609, 0.7517, 0.7652], ["Sc", 0.5284, 0.6164, 0.2275], ["O", 0.2043, 0.2399, 0.7463], ["La", 0.3832, 0.6905, 0.4865], ["O", 0.8031, 0.998, 0.484], ["La", 0.2021, 0.4562, 0.5704], ["O", 0.062, 0.9782, 0.4952], ["O", 0.4894, 0.9516, 0.0092], ["La", 0.6828, 0.1571, 0.861], ["Sc", 0.0376, 0.6989, 0.5913], ["O", 0.0683, 0.1819, 0.3696], ["La", 0.2753, 0.4692, 0.2518], ["O", 0.3128, 0.119, 0.9288], ["O", 0.9084, 0.5204, 0.2543], ["O", 0.7927, 0.0596, 0.2033], ["O", 0.739, 0.2812, 0.7015], ["O", 0.4538, 0.8367, 0.7964], ["O", 0.8576, 0.2324, 0.903], ["La", 0.0719, 0.846, 0.0928], ["O", 0.5945, 0.2481, 0.0453], ["O", 0.3098, 0.4882, 0.0561], ["O", 0.5614, 0.0707, 0.2338], ["La", 0.0432, 0.6593, 0.3113], ["La", 0.7128, 0.164, 0.5377], ["La", 0.3988, 0.2304, 0.7033], ["O", 0.6494, 0.6071, 0.3359], ["Sc", 0.1858, 0.8841, 0.4376], ["O", 0.5871, 0.5101, 0.8377], ["O", 0.161, 0.8281, 0.2859], ["La", 0.4345, 0.1317, 0.0883]]}, "structure_after_r2scan": {"lattice_angstrom": [[11.996, 0.053, 0.124], [0.053, 11.876, -0.36], [0.124, -0.36, 12.154]], "sites_fractional": [["O", 0.8733, 0.5598, 0.0109], ["La", 0.7873, 0.6426, 0.1763], ["La", 0.8181, 0.8649, 0.8449], ["La", 0.922, 0.0444, 0.3372], ["O", 0.0787, 0.22, 0.0227], ["O", 0.3428, 0.488, 0.4304], ["O", 0.5521, 0.7629, 0.532], ["La", 0.6932, 0.2337, 0.2369], ["La", 0.7313, 0.6848, 0.5008], ["Sc", 0.3907, 0.9735, 0.8746], ["O", 0.3549, 0.6155, 0.8789], ["O", 0.9793, 0.7698, 0.7187], ["La", 0.9053, 0.9289, 0.607], ["La", 0.6532, 0.9403, 0.1225], ["O", 0.5144, 0.3898, 0.6452], ["O", 0.3415, 0.9126, 0.4237], ["O", 0.7421, 0.0192, 0.7291], ["O", 0.0372, 0.0272, 0.1696], ["La", 0.157, 0.1798, 0.1993], ["O", 0.3527, 0.5857, 0.6484], ["La", 0.2236, 0.3057, 0.9208], ["La", 0.1262, 0.1601, 0.5586], ["O", 0.1307, 0.7001, 0.9249], ["O", 0.5295, 0.0793, 0.5662], ["O", 0.9839, 0.9415, 0.9425], ["Sc", 0.2532, 0.6377, 0.0224], ["O", 0.3966, 0.3649, 0.8461], ["Sc", 0.731, 0.5675, 0.9229], ["O", 0.1161, 0.3728, 0.2486], ["La", 0.9046, 0.115, 0.0469], ["O", 0.7455, 0.8008, 0.6633], ["O", 0.4933, 0.077, 0.8007], ["La", 0.5021, 0.4123, 0.0241], ["O", 0.1175, 0.5794, 0.6912], ["O", 0.1502, 0.5768, 0.1379], ["O", 0.1874, 0.7594, 0.5422], ["O", 0.9297, 0.773, 0.1924], ["La", 0.9943, 0.5948, 0.8427], ["O", 0.5529, 0.7721, 0.1572], ["O", 0.9983, 0.1017, 0.7016], ["O", 0.0364, 0.3296, 0.5761], ["Sc", 0.6791, 0.4413, 0.6947], ["La", 0.5794, 0.9116, 0.6636], ["O", 0.579, 0.2513, 0.4061], ["Sc", 0.4363, 0.5029, 0.7638], ["O", 0.078, 0.5426, 0.4614], ["La", 0.9657, 0.3605, 0.3821], ["O", 0.2508, 0.9267, 0.7858], ["O", 0.3281, 0.3183, 0.0946], ["La", 0.3638, 0.8577, 0.2211], ["O", 0.8198, 0.2234, 0.3947], ["O", 0.6358, 0.5544, 0.0656], ["La", 0.1194, 0.0483, 0.844], ["O", 0.8174, 0.4967, 0.7848], ["O", 0.2837, 0.7975, 0.0621], ["O", 0.3886, 0.6758, 0.3006], ["O", 0.7417, 0.0071, 0.9666], ["O", 0.3162, 0.0735, 0.2394], ["O", 0.9314, 0.7409, 0.4757], ["La", 0.4331, 0.1015, 0.4014], ["O", 0.6961, 0.502, 0.548], ["O", 0.8773, 0.2861, 0.1738], ["O", 0.7126, 0.7369, 0.9382], ["O", 0.5013, 0.4385, 0.2404], ["O", 0.3147, 0.2189, 0.5198], ["La", 0.5052, 0.7297, 0.9606], ["La", 0.5349, 0.4358, 0.4398], ["La", 0.9895, 0.4143, 0.0906], ["La", 0.9313, 0.304, 0.7602], ["O", 0.0573, 0.4159, 0.8857], ["La", 0.2507, 0.7306, 0.7632], ["Sc", 0.5254, 0.6129, 0.2165], ["O", 0.2181, 0.2076, 0.7467], ["La", 0.3826, 0.7012, 0.4871], ["O", 0.7944, 0.9966, 0.4785], ["La", 0.2079, 0.453, 0.5653], ["O", 0.0545, 0.9824, 0.4845], ["O", 0.4785, 0.9465, 0.0188], ["La", 0.678, 0.1545, 0.8609], ["Sc", 0.0429, 0.6803, 0.5808], ["O", 0.0593, 0.1849, 0.3703], ["La", 0.2939, 0.472, 0.239], ["O", 0.2883, 0.0983, 0.9545], ["O", 0.9106, 0.5274, 0.2573], ["O", 0.7872, 0.0611, 0.1982], ["O", 0.7356, 0.2817, 0.7013], ["O", 0.4601, 0.8253, 0.8039], ["O", 0.8494, 0.2314, 0.907], ["La", 0.0737, 0.8471, 0.0891], ["O", 0.5931, 0.2386, 0.0473], ["O", 0.3973, 0.574, 0.0909], ["O", 0.5518, 0.0708, 0.2316], ["La", 0.0458, 0.6571, 0.3079], ["La", 0.7054, 0.1652, 0.5373], ["La", 0.412, 0.2157, 0.6882], ["O", 0.6515, 0.6151, 0.3258], ["Sc", 0.1801, 0.8824, 0.4358], ["O", 0.5882, 0.5251, 0.8332], ["O", 0.1631, 0.8225, 0.2831], ["La", 0.4273, 0.1346, 0.092]]}, "notes_on_the_results": {"known_limit": "Against 12 measured cases on GaN and SiC, ten of this method's conduction edges were within about 0.8 eV, as often high as low. MgO's was about 3 eV too low, and that of an oxide of Al and Ti 1.5 eV too high. So a change in the barrier for electrons between insulators was no better than predicting none. "}, "run_times": ["r²SCAN and HSE06 on the channel's crystal in our DFT code (8 atoms): 8 s on 16 vCPUs (Intel Xeon).", "melt, quench and vibrations of the glass with PET-MAD, 6 runs (100 atoms): 1,864 to 2,225 s each on 4 vCPUs (AMD EPYC).", "r²SCAN relaxation of the glass in our DFT code, 6 runs (100 atoms): 293 to 573 s each on 16 vCPUs (AMD EPYC, Intel Xeon).", "levels of the glass in our DFT code, once with HSE06 and twice with dielectric-dependent PBE0, 6 runs (100 atoms): 297 to 589 s each on 16 vCPUs (AMD EPYC, Intel Xeon).", "melt and quench of the insulator on the channel with PET-MAD, 10 runs (265 atoms): 746 to 1,531 s each on 16 vCPUs (AMD EPYC, Intel Xeon).", "r²SCAN relaxation of the stack in our DFT code, 10 runs (361 atoms): 221 to 709 s each on 16 vCPUs (AMD EPYC, Intel Xeon)."]}